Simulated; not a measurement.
{"formula": "V", "space_group": "Fd-3m", "property": "relaxed structure and formation energy", "method": {"name": "r²SCAN", "program": "dft", "known_error": "On elements in our tests, it missed measured volumes by 1.5% on average. Its competing phases and elements may have used any of our builds. Put on one zero, their energies agreed within 0.13 meV per atom in nine of ten, but about one magnetic run in fifty ended in another state."}, "notes": ["A learned potential took the relaxation's first steps, and DFT finished it. No distortion of lower symmetry was looked for, except any that an order of spins or orbitals brings, so the crystal may be unstable against one.", "The hull is built from a list of measured and predicted phases of these elements, in the same method. Most of those were relaxed by a learned potential and then loosely by DFT, which in a few left the potential's cell as it was.", "In our tests the cohesive energies of 22 transition metals missed by 0.4 eV per atom on average, and a compound carries its elements' errors in proportion.", "The states at the Fermi level are averaged over about 0.1 eV.", "A label such as V1 counts that element's sites, in the structure's order.", "The formation energy is relative to bcc V.", "r²SCAN can give a metal moments that are too large, or that the real one lacks, and can choose the wrong order."], "values": {"formation_energy_eV_per_atom": 0.107, "energy_above_hull_meV_per_atom": 107, "cohesive_energy_eV_per_atom": 4.56, "band_gap_eV": 0.0, "states_at_fermi_level_per_eV_per_atom": 1.53, "unenhanced_sommerfeld_coefficient_mJ_per_K2_per_mol_of_atoms": 3.62, "density_g_per_cm3": 6.15, "volume_Å3_per_atom": 13.76, "magnetic_order": "antiferromagnetic", "kind_of_order_is_decided_in_this_method": true, "net_moment_μB_per_formula_unit": 0.0, "dimensions_of_bonding": 3, "is_polar": false, "nearest_neighbours_Å": {"V–V": 2.44}, "neighbours": {"V1": "16 V (12 at 2.87 and 4 at 2.99 Å)", "V2": "12 V (6 at 2.44 and 6 at 2.87 Å) [icosahedron]"}}, "measured": ["Measured on V (Im-3m): Sommerfeld coefficient 9.04 mJ/(K²·mol of atoms) (mean of experimental values).", "Measured on V (Im-3m): Sommerfeld coefficient 9.82 mJ/(K²·mol of atoms).", "Measured on V (bcc, Im-3m): Sommerfeld coefficient 9.25 mJ/(K²·mol of atoms).", "Measured on V (Im-3m): band gap 0 eV (a metal, no gap).", "Measured on V (Im-3m): cohesive energy 5.33 eV per atom (sublimation energy).", "Measured on V (Im-3m): cohesive energy 502 kJ/mol (heat of atomization).", "Measured on V (Im-3m): cohesive energy 123 kcal/mol, or 5.33 eV per atom (298 K).", "Measured on V (Im-3m): density 6 g/cm³ (298 K).", "Measured on V (bcc, Im-3m): density 6.1 g/cm³.", "Measured on V (Im-3m): density 6.07 g/cm³ (288 to 293 K).", "Measured on V (Im-3m): volume 13.73 Å³/atom (diffraction).", "Measured on V (Im-3m): volume 13.85 Å³/atom (300 K, diffraction).", "Measured on V (Im-3m): volume 13.89 Å³/atom (diffraction)."], "structure": {"origin_choice": 2, "cell": {"a": 6.912}, "sites": [["V", "8a", 0.125, 0.125, 0.125], ["V", "16d", 0.5, 0.5, 0.5]], "relaxed_in": "r²SCAN", "before_relaxation": {"source": "a calculated one from the Alexandria database", "space_group": "Fd-3m", "origin_choice": 2, "cell": {"a": 6.933}, "sites": [["V", "8a", 0.125, 0.125, 0.125], ["V", "16d", 0.5, 0.5, 0.5]]}}, "notes_on_the_results": {"notes": ["Another structure of this formula, a measured one (COD 4302557) in space group Im-3m, lies 107 meV per atom below the crystal. That structure has a formation energy of 0.000 eV per atom and 13.2 Å³ per atom, and is listed with 1 atom in its primitive cell. On its own mesh of k-points, that structure's gap is zero in r²SCAN."]}, "run_times": {"relaxation_and_ground_state": ["The learned potential PET-OMat, first guess at the structure, which DFT may not use (6 atoms): 7 s on 4 vCPUs (Intel Xeon).", "r²SCAN single point, 11 runs: from 3 s (6 atoms, 8×8×8 k-mesh, light settings) to 13 s (12 atoms, 256 k-points, spin-polarised, light settings) on 4 vCPUs (AMD EPYC), summing to 78 s.", "r²SCAN relaxation, 5 runs (6 atoms, 8×8×8 k-mesh, spin-polarised): from 8 s (4 steps) to 14 s (5 steps) on 4 vCPUs (AMD EPYC), summing to 48 s.", "r²SCAN single point with band energies (6 atoms, 10×10×10 k-mesh, bands at 108 k-points, spin-polarised): 23 s on 4 vCPUs (AMD EPYC).", "Together these used 10 vCPU-minutes."]}}